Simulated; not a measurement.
{"formula": "Ba3CaPt2O9", "space_group": "C2/c", "property": "relaxed structure and formation energy", "method": {"name": "r²SCAN", "program": "our DFT code", "known_error": "On oxides and halides in our tests, it missed measured formation enthalpies by 0.07 eV per atom and volumes by 1% on average. Its competing phases and elements may have used one too. Put on one zero, their energies agreed within 0.13 meV per atom in nine of ten, but about one magnetic run in fifty ended in another state."}, "notes": ["A learned potential took the relaxation's first steps, and DFT finished it. No distortion of lower symmetry was looked for, except any that an order of spins or orbitals brings, so the crystal may be unstable against one.", "The values with spin–orbit coupling rest on a further run, with no atom moved and the spins started along c. All the others leave it out. In our tests on six compounds, our DFT code and VASP differed by 0.01 eV per atom on average in the coupling's effect on the formation energy.", "The hull is built from a list of measured and predicted phases of these elements, in the same method. Most of those were relaxed by a learned potential and then loosely by DFT, which in a few left the potential's cell as it was.", "In our tests the cohesive energies of 22 transition metals missed by 0.4 eV per atom on average, and a compound carries its elements' errors in proportion.", "The states at the Fermi level are averaged over about 0.1 eV.", "A label such as Ba1 counts that element's sites, in the structure's order.", "The formation energy is relative to bcc Ba, fcc Ca, fcc Pt and O₂ molecules.", "Our list of phases has no other structure of this formula, so none was compared.", "Without a U, r²SCAN can turn an insulating oxide or halide with moments into a metal.", "r²SCAN can give a metal moments that are too large, or that the real one lacks, and can choose the wrong order."], "caution": "Some of these results are doubtful; see the notes after them.", "structure": {"cell": {"a": 5.921, "b": 10.213, "c": 14.856, "beta": 92.29}, "sites": [["Ba", "4e", 0, 0.0054, 0.25], ["Ba", "8f", 0.008, 0.332, 0.586], ["Ca", "4a", 0, 0, 0], ["Pt", "8f", 0.0169, 0.3353, 0.1591], ["O", "4e", 0, 0.4849, 0.25], ["O", "8f", 0.0303, 0.1782, 0.0864], ["O", "8f", 0.2027, 0.412, 0.4252], ["O", "8f", 0.2223, 0.2612, 0.2606], ["O", "8f", 0.2345, 0.0874, 0.9027]], "relaxed_in": "r²SCAN", "before_relaxation": {"source": "a guess, made by putting other elements into another crystal's structure, and relaxing or resizing it with learned potentials", "space_group": "C2/c", "cell": {"a": 5.907, "b": 10.225, "c": 14.873, "beta": 90.97}, "sites": [["Ba", "4e", 0, 0.001, 0.25], ["Ba", "8f", 0.0043, 0.333, 0.5848], ["Ca", "4a", 0, 0, 0], ["Pt", "8f", 0.0087, 0.3336, 0.1591], ["O", "4e", 0, 0.4827, 0.25], ["O", "8f", 0.0159, 0.1778, 0.0862], ["O", "8f", 0.2176, 0.4111, 0.4193], ["O", "8f", 0.2231, 0.2589, 0.2552], ["O", "8f", 0.2499, 0.0879, 0.9078]]}}, "values": {"formation_energy_eV_per_atom": -2.032, "energy_above_hull_meV_per_atom": 3, "cohesive_energy_eV_per_atom": 5.04, "band_gap_eV": 0.0, "states_at_fermi_level_per_eV_per_atom": 0.44, "unenhanced_sommerfeld_coefficient_mJ_per_K2_per_mol_of_atoms": 1.05, "density_g_per_cm3": 7.3, "volume_Å3_per_atom": 14.96, "magnetic_order": "ferromagnetic", "kind_of_order_is_decided_in_this_method": true, "net_moment_μB_per_formula_unit": 2.0, "formation_energy_with_spin_orbit_eV_per_atom": -2.06, "band_gap_with_spin_orbit_eV": 0.0, "dimensions_of_bonding": 3, "is_polar": false, "nearest_neighbours_Å": {"Pt–O": 1.93, "Ca–O": 2.23, "Ba–O": 2.78}, "neighbours": {"Ba1 and Ba2": "12 O at 2.78 to 3.34 Å", "Ca": "6 O at 2.23 Å [CaO₆ octahedron]", "Pt": "6 O at 1.93 to 2.04 Å [PtO₆ octahedron, angles 80 to 94°]", "O1 and O4": "2 Pt at 2.03 to 2.04 Å (83 to 84° apart) and 4 Ba at 2.89 to 3.29 Å", "O2, O3 and O5": "1 Pt at 1.93 to 1.94 Å, 1 Ca at 2.23 Å and 4 Ba at 2.78 to 3.34 Å"}, "shortest_distances_of_other_pairs_Å": {"Pt–Pt": 2.72, "Ba–Pt": 3.57, "Ba–Ca": 3.62}, "lowest_mixture_of_other_formulas": [{"formula": "Ba2CaPtO6", "space_group": "Fm-3m", "share_of_atoms": 0.667, "formation_energy_eV_per_atom": -2.184, "structure_is_from": "OQMD"}, {"formula": "BaPtO3", "space_group": "P6_3cm", "share_of_atoms": 0.333, "formation_energy_eV_per_atom": -1.738, "structure_is_by_analogy": true}], "energy_above_that_mixture_meV_per_atom": 3}, "notes_on_the_results": {"notes": ["Through its 12 O, Ba1 shares faces with 6 Ba, 2 Ca and 6 Pt, and corners with 12 Ba. Through its 12 O, Ba2 shares faces with 7 Ba, 3 Ca and 4 Pt, and corners with 9 Ba and 3 Pt. Through its 6 O, Ca shares faces with 8 Ba, and corners with 6 Pt. Through its 6 O, Pt shares faces with 7 Ba and 1 Pt, and corners with 3 Ba and 3 Ca.", "Its states at the Fermi level have no value with spin–orbit coupling, since the ground state and the further runs with it and without it don't all have the same net moment, which may or may not be the coupling's doing.", "The moments vanish in a run with spin–orbit coupling, so the magnetic order that is given may exist only without it."]}, "run_times": {"relaxation_and_ground_state": ["The learned potential PET-MAD, first guess at the structure, which DFT may not use (30 atoms): 20 s on 4 vCPUs (AMD EPYC).", "Our DFT code, r²SCAN single point, 14 runs: from 12 s (30 atoms, 24 k-points, spin-polarised) to 65 s (30 atoms, 240 k-points, spin-polarised) on 16 vCPUs (AMD EPYC), summing to 8.1 min.", "Our DFT code, r²SCAN relaxation, 4 runs (spin-polarised): from 50 s (30 atoms, 96 k-points, 5 steps) to 5.1 min (60 atoms, 48 k-points, 7 steps) on 16 vCPUs (AMD EPYC), summing to 15 min.", "Our DFT code, r²SCAN single point (30 atoms, 72 k-points, spin-polarised, light settings): 4.7 min on 16 vCPUs (AMD EPYC).", "Our DFT code, r²SCAN single point with band energies, 3 runs (30 atoms, 240 k-points, spin-polarised): from 63 s (bands at 42 k-points) to 1.7 min (bands at 163 k-points) on 16 vCPUs (AMD EPYC), summing to 3.9 min.", "Our DFT code, r²SCAN single point with density of states (30 atoms, 42 k-points, 336-point k-mesh for the density of states, spin-polarised): 86 s on 16 vCPUs (AMD EPYC).", "Our DFT code, r²SCAN+SOC single point with density of states, 2 runs (30 atoms, 42 k-points, 336-point k-mesh for the density of states): 15 to 16 min each on 16 vCPUs (AMD EPYC).", "Together these used 17 vCPU-hours."]}}